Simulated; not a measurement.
{"material": "amorphous Sr₀.₆Hf₀.₄O₁.₄ on Si", "family": "amorphous insulators on silicon, germanium and other cubic channels", "design": {"channel": "Si", "host": "Sr", "guest": "Hf", "share": 0.4, "nitrogen": 0}, "what": "one periodic stack of amorphous Sr₀.₆Hf₀.₄O₁.₄ and Si(001), with two interfaces", "formula": "Hf18Sr27O79Si88", "method": "A stack is periodic, with two abrupt interfaces on Si(001), and has no native oxide, interlayer, hydrogen or fixed charge. The insulator has just enough extra anions to take the electrons of the faces' cut bonds. The insulator was melted and quenched between the faces by the learned potential PET-MAD, with every mass set to 25 u, under restraints that keep the channel whole, its back bonds free of anions, the anions apart and the film unpolarised. Then r²SCAN relaxed it for up to about eight steps at one k-point, with the channel's inner planes held, and lined up the two sides by the potentials at their atoms. The insulator's edges are medians over 6 cells of the glass alone, which PET-MAD quenched and r²SCAN relaxed. They are from PBE0 with 1/ε∞ of exact exchange, in one snapshot of PET-MAD's zero-point and 300 K vibrations. The channel's edges are HSE06's at r²SCAN's lattice, with the valence edge raised as spin–orbit coupling raises r²SCAN's. The code is our DFT code, but for the channel's lattice and spin–orbit shift and the glass's ε∞, which are VASP's.", "check_against_measurements": {"summary": "This method failed its check, against internal photoemission from one group on 12 channels and photoemission from seven groups on silicon. Between channels, a change in the insulator's conduction edge over the channel's valence edge was 0.68 eV off (root mean square), where 0.5 was allowed and predicting no change gives 0.70. A change of insulator was 0.69 eV off for electrons, against 0.64, and 0.87 for holes, against 0.92. Without silica, both were about twice as far off as predicting no change. Against internal photoemission, the conduction edges of insulators other than silica lay 0.5 eV too low on silicon, on average, and 0.5 eV too high on germanium. Barriers for holes were 0.7 eV too high on average, and Al₂O₃'s and HfO₂'s on silicon 0.9 to 2.3 eV too high. Nine of the alloy channels weren't compared, SiGe among them. The channel's gap, which the barrier for electrons subtracts, is unchecked, as are the density, the permittivity and the bonds.", "properties": {}}, "caveats": ["The potential feels no long-range field, and it sets where the ions near the interface end up, and so the interface's dipole. Melting eight pairs again in r²SCAN moved their mean barriers by up to 0.7 eV, and the standard errors leave that out.", "A stack has a gap if r²SCAN gives it over 0.3 eV at its one k-point. The others are averaged in, and the mean is unsound if they are the majority.", "By our own rule, a cell is partly crystallised if its cations' strongest Bragg peak is over half a perfect crystal's. Glassy ones have 0.15 to 0.4 of it, and some lie between.", "The hybrid's gaps of these glasses can miss those of real films by about 2 eV either way. Silica's is 9.9 eV against a measured 8.9 (Afanas'ev and Stesmans, 2000)."], "this_stack": {"electron_barrier_ev": 1.568, "hole_barrier_ev": 2.885, "r2scan_gap_at_one_k_point_ev": 1.158}, "mean_of_all_stacks": {"electron_barrier_ev": 1.389, "hole_barrier_ev": 3.064, "percent_with_a_gap": 100.0}, "partly_crystallised": false, "strongest_bragg_peak_of_the_cations": 0.197, "mean_atom_of_the_channel_faces": {"bonds_to_insulator_anions": 2.0, "bonds_to_insulator_cations": 0.0, "bonds_along_the_face": 0.0, "share_with_under_four_bonds": 0.0}, "largest_force_left_ev_angstrom": 0.32, "quench_ps": 13.8, "structure_from_learned_potential": {"lattice_angstrom": [[10.88, 0.0, 0.0], [0.0, 10.88, 0.0], [0.0, 0.0, 33.055]], "sites_fractional": [["Si", 0.9676, 0.0065, 0.4111], ["Si", 0.2785, 0.283, 0.4114], ["Si", 0.0202, 0.4948, 0.4164], ["Si", 0.2097, 0.7211, 0.4167], ["Si", 0.5152, 0.0194, 0.4115], ["Si", 0.7172, 0.2293, 0.4136], ["Si", 0.4876, 0.487, 0.4125], ["Si", 0.7703, 0.7835, 0.4146], ["Si", 0.1285, 0.375, 0.3697], ["Si", 0.3767, 0.1305, 0.3708], ["Si", 0.1175, 0.8798, 0.3753], ["Si", 0.3697, 0.6292, 0.374], ["Si", 0.6202, 0.3747, 0.3708], ["Si", 0.8599, 0.1323, 0.3682], ["Si", 0.6264, 0.8791, 0.3707], ["Si", 0.8752, 0.6222, 0.3769], ["Si", 0.9993, 0.2505, 0.3297], ["Si", 0.2485, 0.9992, 0.3316], ["Si", 0.9978, 0.749, 0.332], ["Si", 0.2508, 0.5035, 0.3295], ["Si", 0.5002, 0.2504, 0.3284], ["Si", 0.7472, 0.9994, 0.3276], ["Si", 0.4981, 0.7506, 0.3311], ["Si", 0.7513, 0.5017, 0.3317], ["Si", 0.125, 0.125, 0.288], ["Si", 0.375, 0.375, 0.288], ["Si", 0.125, 0.625, 0.288], ["Si", 0.375, 0.875, 0.288], ["Si", 0.625, 0.125, 0.288], ["Si", 0.875, 0.375, 0.288], ["Si", 0.625, 0.625, 0.288], ["Si", 0.875, 0.875, 0.288], ["Si", 0.0, 0.0, 0.2469], ["Si", 0.25, 0.25, 0.2469], ["Si", 0.0, 0.5, 0.2469], ["Si", 0.25, 0.75, 0.2469], ["Si", 0.5, 0.0, 0.2469], ["Si", 0.75, 0.25, 0.2469], ["Si", 0.5, 0.5, 0.2469], ["Si", 0.75, 0.75, 0.2469], ["Si", 0.125, 0.375, 0.2057], ["Si", 0.375, 0.125, 0.2057], ["Si", 0.125, 0.875, 0.2057], ["Si", 0.375, 0.625, 0.2057], ["Si", 0.625, 0.375, 0.2057], ["Si", 0.875, 0.125, 0.2057], ["Si", 0.625, 0.875, 0.2057], ["Si", 0.875, 0.625, 0.2057], ["Si", 0.0, 0.25, 0.1646], ["Si", 0.25, 0.0, 0.1646], ["Si", 0.0, 0.75, 0.1646], ["Si", 0.25, 0.5, 0.1646], ["Si", 0.5, 0.25, 0.1646], ["Si", 0.75, 0.0, 0.1646], ["Si", 0.5, 0.75, 0.1646], ["Si", 0.75, 0.5, 0.1646], ["Si", 0.125, 0.125, 0.1234], ["Si", 0.375, 0.375, 0.1234], ["Si", 0.125, 0.625, 0.1234], ["Si", 0.375, 0.875, 0.1234], ["Si", 0.625, 0.125, 0.1234], ["Si", 0.875, 0.375, 0.1234], ["Si", 0.625, 0.625, 0.1234], ["Si", 0.875, 0.875, 0.1234], ["Si", 0.0041, 0.995, 0.0816], ["Si", 0.252, 0.253, 0.0807], ["Si", 0.0014, 0.4959, 0.0818], ["Si", 0.2473, 0.7523, 0.0808], ["Si", 0.4982, 0.0, 0.0826], ["Si", 0.7531, 0.2501, 0.0827], ["Si", 0.4969, 0.498, 0.0818], ["Si", 0.7539, 0.7472, 0.0831], ["Si", 0.1266, 0.378, 0.038], ["Si", 0.379, 0.1269, 0.0397], ["Si", 0.1251, 0.8746, 0.036], ["Si", 0.3665, 0.6202, 0.0403], ["Si", 0.6275, 0.3733, 0.0416], ["Si", 0.8829, 0.1264, 0.0425], ["Si", 0.6249, 0.8704, 0.0439], ["Si", 0.876, 0.6206, 0.0414], ["Si", 0.0256, 0.2273, 0.9992], ["Si", 0.244, 0.0202, 0.9966], ["Si", 0.0036, 0.7292, 0.9971], ["Si", 0.2207, 0.5251, 0.9937], ["Si", 0.5299, 0.2279, 0.9994], ["Si", 0.7377, 0.0133, 0.0066], ["Si", 0.5157, 0.7273, 0.0038], ["Si", 0.7308, 0.518, 0.0005], ["O", 0.8756, 0.892, 0.427], ["Sr", 0.5317, 0.278, 0.6505], ["O", 0.4397, 0.6646, 0.5417], ["Hf", 0.8391, 0.0931, 0.8318], ["O", 0.9133, 0.2064, 0.7893], ["O", 0.5515, 0.7536, 0.8082], ["Sr", 0.7021, 0.5695, 0.6492], ["Hf", 0.0913, 0.2438, 0.8091], ["O", 0.6302, 0.1132, 0.9912], ["Sr", 0.4838, 0.7463, 0.4743], ["Sr", 0.776, 0.5283, 0.4827], ["O", 0.9219, 0.7591, 0.957], ["Hf", 0.7267, 0.3983, 0.8414], ["Hf", 0.3422, 0.0606, 0.5765], ["O", 0.2768, 0.4849, 0.9511], ["O", 0.7106, 0.6181, 0.5502], ["O", 0.6526, 0.4235, 0.6969], ["Hf", 0.0899, 0.841, 0.8459], ["Sr", 0.0791, 0.8803, 0.6441], ["Sr", 0.1554, 0.2137, 0.6474], ["O", 0.2866, 0.7796, 0.641], ["O", 0.903, 0.4571, 0.6246], ["O", 0.1984, 0.5229, 0.6707], ["Hf", 0.5112, 0.595, 0.8431], ["O", 0.3599, 0.2595, 0.7031], ["Sr", 0.6063, 0.5764, 0.7473], ["O", 0.8384, 0.3501, 0.5333], ["O", 0.7999, 0.7398, 0.7727], ["O", 0.9049, 0.9165, 0.5858], ["Sr", 0.3289, 0.7645, 0.7814], ["O", 0.9284, 0.5619, 0.7237], ["Sr", 0.9067, 0.5878, 0.9059], ["O", 0.3008, 0.9857, 0.953], ["Hf", 0.8632, 0.7455, 0.7126], ["O", 0.2993, 0.8868, 0.5366], ["O", 0.1334, 0.1232, 0.9881], ["O", 0.7482, 0.4459, 0.7858], ["O", 0.3556, 0.2031, 0.6116], ["O", 0.7369, 0.9693, 0.805], ["O", 0.8743, 0.0726, 0.8929], ["O", 0.2256, 0.2349, 0.4533], ["O", 0.4008, 0.645, 0.7194], ["O", 0.0302, 0.0337, 0.8282], ["O", 0.3937, 0.5359, 0.8022], ["O", 0.1186, 0.6055, 0.4283], ["Sr", 0.2343, 0.4769, 0.863], ["Sr", 0.9228, 0.6569, 0.5798], ["Hf", 0.8702, 0.8969, 0.9129], ["O", 0.9751, 0.263, 0.9556], ["Sr", 0.9611, 0.5884, 0.7984], ["O", 0.7108, 0.2146, 0.8493], ["Sr", 0.2582, 0.7694, 0.9226], ["O", 0.9541, 0.1943, 0.6056], ["Hf", 0.3454, 0.6296, 0.6642], ["O", 0.4613, 0.9258, 0.5951], ["O", 0.766, 0.2792, 0.457], ["O", 0.0575, 0.902, 0.9069], ["O", 0.6184, 0.6195, 0.992], ["O", 0.1142, 0.4198, 0.7983], ["O", 0.6881, 0.1764, 0.5972], ["O", 0.5139, 0.2749, 0.954], ["Hf", 0.8151, 0.3115, 0.5914], ["Sr", 0.065, 0.9929, 0.7516], ["O", 0.0282, 0.3402, 0.6951], ["O", 0.101, 0.7914, 0.7867], ["Sr", 0.343, 0.0805, 0.8245], ["O", 0.56, 0.43, 0.8675], ["O", 0.6162, 0.1227, 0.429], ["O", 0.244, 0.7713, 0.4625], ["O", 0.9777, 0.4182, 0.4564], ["Hf", 0.3533, 0.7728, 0.5802], ["O", 0.0634, 0.9392, 0.5163], ["Sr", 0.1036, 0.1163, 0.9103], ["O", 0.2097, 0.1727, 0.7721], ["Sr", 0.8458, 0.8824, 0.504], ["O", 0.3802, 0.3876, 0.4277], ["O", 0.6917, 0.7513, 0.6949], ["O", 0.716, 0.7508, 0.4589], ["Sr", 0.6659, 0.9787, 0.6249], ["O", 0.9978, 0.0972, 0.4488], ["O", 0.1723, 0.707, 0.5707], ["Hf", 0.942, 0.2399, 0.4892], ["O", 0.7743, 0.9635, 0.9622], ["O", 0.6526, 0.4164, 0.6024], ["O", 0.7644, 0.4694, 0.9559], ["O", 0.1626, 0.0365, 0.5939], ["O", 0.3874, 0.1394, 0.5253], ["Sr", 0.6175, 0.9204, 0.7428], ["O", 0.8824, 0.4032, 0.8704], ["Hf", 0.5583, 0.5306, 0.5642], ["Sr", 0.8299, 0.3332, 0.7314], ["O", 0.463, 0.7749, 0.9614], ["O", 0.1969, 0.2391, 0.8581], ["O", 0.1166, 0.6347, 0.9813], ["O", 0.9744, 0.698, 0.511], ["Sr", 0.2945, 0.3347, 0.5135], ["O", 0.8988, 0.7946, 0.858], ["O", 0.5582, 0.5468, 0.4499], ["O", 0.4512, 0.9542, 0.4493], ["Sr", 0.2462, 0.0292, 0.4754], ["O", 0.7125, 0.6101, 0.8505], ["O", 0.9264, 0.9099, 0.7043], ["O", 0.5305, 0.0497, 0.6863], ["O", 0.5088, 0.3998, 0.5281], ["O", 0.4016, 0.6301, 0.8865], ["O", 0.945, 0.6883, 0.6569], ["Sr", 0.7753, 0.2548, 0.9274], ["O", 0.4049, 0.9826, 0.7621], ["O", 0.1084, 0.661, 0.8668], ["O", 0.2676, 0.8914, 0.8515], ["O", 0.6941, 0.8697, 0.8873], ["O", 0.0812, 0.2127, 0.526], ["O", 0.2053, 0.0252, 0.6907], ["Hf", 0.0127, 0.5056, 0.6723], ["Sr", 0.2671, 0.4149, 0.7428], ["Hf", 0.1368, 0.7764, 0.516], ["O", 0.8546, 0.1052, 0.521], ["Hf", 0.7274, 0.7915, 0.8303], ["O", 0.4696, 0.6004, 0.6202], ["Sr", 0.4981, 0.4901, 0.9376], ["Hf", 0.3648, 0.0819, 0.712], ["Sr", 0.6178, 0.2087, 0.5176], ["Sr", 0.5442, 0.9576, 0.9345], ["Hf", 0.9984, 0.0644, 0.5635]]}, "structure_after_r2scan": {"lattice_angstrom": [[10.88, 0.0, 0.0], [0.0, 10.88, 0.0], [0.0, 0.0, 33.055]], "sites_fractional": [["Si", 0.9704, 0.0029, 0.4096], ["Si", 0.2806, 0.2804, 0.4095], ["Si", 0.0225, 0.4966, 0.4145], ["Si", 0.213, 0.7215, 0.4144], ["Si", 0.5171, 0.02, 0.4114], ["Si", 0.72, 0.2287, 0.4121], ["Si", 0.488, 0.4858, 0.4105], ["Si", 0.7734, 0.782, 0.4132], ["Si", 0.1296, 0.374, 0.369], ["Si", 0.3788, 0.1285, 0.3701], ["Si", 0.1195, 0.879, 0.3743], ["Si", 0.3704, 0.629, 0.3727], ["Si", 0.6222, 0.374, 0.3699], ["Si", 0.8626, 0.1307, 0.3676], ["Si", 0.6272, 0.8782, 0.3707], ["Si", 0.8763, 0.6215, 0.376], ["Si", 0.9999, 0.2504, 0.329], ["Si", 0.2495, 0.9992, 0.3309], ["Si", 0.9983, 0.7487, 0.3314], ["Si", 0.2511, 0.503, 0.3288], ["Si", 0.5009, 0.2501, 0.3279], ["Si", 0.7472, 0.9994, 0.3273], ["Si", 0.499, 0.7509, 0.3305], ["Si", 0.7518, 0.5017, 0.3309], ["Si", 0.125, 0.125, 0.288], ["Si", 0.375, 0.375, 0.288], ["Si", 0.125, 0.625, 0.288], ["Si", 0.375, 0.875, 0.288], ["Si", 0.625, 0.125, 0.288], ["Si", 0.875, 0.375, 0.288], ["Si", 0.625, 0.625, 0.288], ["Si", 0.875, 0.875, 0.288], ["Si", 0.0, 0.0, 0.2469], ["Si", 0.25, 0.25, 0.2469], ["Si", 0.0, 0.5, 0.2469], ["Si", 0.25, 0.75, 0.2469], ["Si", 0.5, 0.0, 0.2469], ["Si", 0.75, 0.25, 0.2469], ["Si", 0.5, 0.5, 0.2469], ["Si", 0.75, 0.75, 0.2469], ["Si", 0.125, 0.375, 0.2057], ["Si", 0.375, 0.125, 0.2057], ["Si", 0.125, 0.875, 0.2057], ["Si", 0.375, 0.625, 0.2057], ["Si", 0.625, 0.375, 0.2057], ["Si", 0.875, 0.125, 0.2057], ["Si", 0.625, 0.875, 0.2057], ["Si", 0.875, 0.625, 0.2057], ["Si", 0.0, 0.25, 0.1646], ["Si", 0.25, 0.0, 0.1646], ["Si", 0.0, 0.75, 0.1646], ["Si", 0.25, 0.5, 0.1646], ["Si", 0.5, 0.25, 0.1646], ["Si", 0.75, 0.0, 0.1646], ["Si", 0.5, 0.75, 0.1646], ["Si", 0.75, 0.5, 0.1646], ["Si", 0.125, 0.125, 0.1234], ["Si", 0.375, 0.375, 0.1234], ["Si", 0.125, 0.625, 0.1234], ["Si", 0.375, 0.875, 0.1234], ["Si", 0.625, 0.125, 0.1234], ["Si", 0.875, 0.375, 0.1234], ["Si", 0.625, 0.625, 0.1234], ["Si", 0.875, 0.875, 0.1234], ["Si", 0.0029, 0.9974, 0.0809], ["Si", 0.2521, 0.2529, 0.081], ["Si", 0.0012, 0.4971, 0.0817], ["Si", 0.2473, 0.7526, 0.0806], ["Si", 0.498, 0.0002, 0.0824], ["Si", 0.7535, 0.2498, 0.0824], ["Si", 0.4979, 0.4972, 0.0817], ["Si", 0.7528, 0.748, 0.0831], ["Si", 0.1285, 0.3792, 0.0382], ["Si", 0.3784, 0.1276, 0.0397], ["Si", 0.1255, 0.8769, 0.0357], ["Si", 0.3692, 0.6215, 0.0404], ["Si", 0.6285, 0.3731, 0.0412], ["Si", 0.8826, 0.1293, 0.0406], ["Si", 0.6249, 0.8713, 0.0435], ["Si", 0.8748, 0.622, 0.0413], ["Si", 0.0269, 0.2347, 0.9975], ["Si", 0.2421, 0.024, 0.9963], ["Si", 0.0048, 0.7305, 0.9978], ["Si", 0.2246, 0.5261, 0.9941], ["Si", 0.5283, 0.2283, 0.9992], ["Si", 0.7374, 0.0126, 0.0055], ["Si", 0.5189, 0.7264, 0.0033], ["Si", 0.7332, 0.5168, 0.9996], ["O", 0.8771, 0.8909, 0.4263], ["Sr", 0.5538, 0.2772, 0.6514], ["O", 0.4486, 0.6565, 0.5371], ["Hf", 0.8466, 0.103, 0.8347], ["O", 0.9084, 0.2231, 0.7921], ["O", 0.5592, 0.7704, 0.8065], ["Sr", 0.7123, 0.577, 0.6475], ["Hf", 0.0777, 0.2831, 0.8133], ["O", 0.6304, 0.114, 0.9893], ["Sr", 0.4904, 0.7459, 0.4713], ["Sr", 0.7764, 0.5217, 0.4804], ["O", 0.9311, 0.7536, 0.9552], ["Hf", 0.7458, 0.4179, 0.8421], ["Hf", 0.3497, 0.0431, 0.5789], ["O", 0.2741, 0.4935, 0.9496], ["O", 0.7203, 0.6166, 0.549], ["O", 0.6629, 0.4305, 0.6946], ["Hf", 0.1011, 0.8626, 0.845], ["Sr", 0.0814, 0.884, 0.644], ["Sr", 0.1471, 0.2092, 0.6444], ["O", 0.2884, 0.7812, 0.6373], ["O", 0.9125, 0.4557, 0.6236], ["O", 0.2036, 0.5291, 0.6702], ["Hf", 0.5276, 0.6111, 0.8427], ["O", 0.3799, 0.2517, 0.7049], ["Sr", 0.6012, 0.5762, 0.7465], ["O", 0.8449, 0.3462, 0.5319], ["O", 0.8085, 0.7575, 0.7705], ["O", 0.9102, 0.9114, 0.583], ["Sr", 0.3362, 0.778, 0.7798], ["O", 0.931, 0.5667, 0.7229], ["Sr", 0.9637, 0.5449, 0.9189], ["O", 0.3014, 0.9886, 0.9531], ["Hf", 0.8699, 0.7521, 0.7121], ["O", 0.3022, 0.883, 0.5373], ["O", 0.1316, 0.1272, 0.9863], ["O", 0.7225, 0.4341, 0.7854], ["O", 0.3719, 0.1448, 0.6284], ["O", 0.7382, 0.9889, 0.8053], ["O", 0.8811, 0.0718, 0.8955], ["O", 0.2307, 0.2317, 0.4521], ["O", 0.4115, 0.6669, 0.7161], ["O", 0.0337, 0.048, 0.83], ["O", 0.4133, 0.5504, 0.8019], ["O", 0.1213, 0.6067, 0.4265], ["Sr", 0.2525, 0.4971, 0.8572], ["Sr", 0.9355, 0.6522, 0.5778], ["Hf", 0.8786, 0.8925, 0.912], ["O", 0.9815, 0.2818, 0.9537], ["Sr", 0.974, 0.6154, 0.8038], ["O", 0.7382, 0.2373, 0.8581], ["Sr", 0.2602, 0.7739, 0.9227], ["O", 0.9572, 0.1902, 0.6031], ["Hf", 0.3498, 0.6357, 0.6629], ["O", 0.4758, 0.9081, 0.5916], ["O", 0.7708, 0.279, 0.4553], ["O", 0.0665, 0.907, 0.907], ["O", 0.6213, 0.6186, 0.9902], ["O", 0.1229, 0.448, 0.7955], ["O", 0.6954, 0.177, 0.5948], ["O", 0.5095, 0.2785, 0.954], ["Hf", 0.8218, 0.3122, 0.59], ["Sr", 0.0704, 0.0144, 0.7503], ["O", 0.0395, 0.3453, 0.6948], ["O", 0.1107, 0.8118, 0.7859], ["Sr", 0.3349, 0.1045, 0.8145], ["O", 0.5798, 0.4499, 0.8695], ["O", 0.6185, 0.124, 0.4277], ["O", 0.25, 0.7708, 0.4603], ["O", 0.9811, 0.4183, 0.4543], ["Hf", 0.3617, 0.7586, 0.5776], ["O", 0.0678, 0.933, 0.5144], ["Sr", 0.1156, 0.1219, 0.909], ["O", 0.1836, 0.2048, 0.7735], ["Sr", 0.8486, 0.8727, 0.5038], ["O", 0.3818, 0.3857, 0.4263], ["O", 0.7014, 0.759, 0.6921], ["O", 0.7195, 0.7465, 0.4575], ["Sr", 0.6783, 0.9722, 0.6236], ["O", 0.0048, 0.0944, 0.4467], ["O", 0.1841, 0.6879, 0.5657], ["Hf", 0.9475, 0.2364, 0.4866], ["O", 0.7767, 0.9606, 0.9615], ["O", 0.6606, 0.4184, 0.602], ["O", 0.7726, 0.4659, 0.9554], ["O", 0.1658, 0.0366, 0.5912], ["O", 0.3906, 0.1456, 0.5323], ["Sr", 0.62, 0.9261, 0.7415], ["O", 0.9254, 0.4361, 0.8564], ["Hf", 0.568, 0.5293, 0.5623], ["Sr", 0.8352, 0.3447, 0.7326], ["O", 0.4635, 0.7733, 0.9611], ["O", 0.1963, 0.2647, 0.8582], ["O", 0.114, 0.6303, 0.9821], ["O", 0.9821, 0.6927, 0.5084], ["Sr", 0.3112, 0.3406, 0.5083], ["O", 0.9089, 0.8166, 0.8535], ["O", 0.5588, 0.5443, 0.4481], ["O", 0.455, 0.9595, 0.4506], ["Sr", 0.2484, 0.031, 0.4777], ["O", 0.7277, 0.6223, 0.8436], ["O", 0.9375, 0.9144, 0.7028], ["O", 0.5624, 0.0494, 0.6821], ["O", 0.525, 0.3961, 0.5264], ["O", 0.4125, 0.6443, 0.8852], ["O", 0.9524, 0.6898, 0.6551], ["Sr", 0.7686, 0.2392, 0.9329], ["O", 0.3991, 0.992, 0.7512], ["O", 0.1243, 0.679, 0.8656], ["O", 0.2767, 0.9185, 0.8482], ["O", 0.6998, 0.8705, 0.8863], ["O", 0.0855, 0.2069, 0.5236], ["O", 0.1987, 0.0347, 0.6872], ["Hf", 0.0174, 0.5118, 0.6718], ["Sr", 0.2449, 0.3936, 0.7365], ["Hf", 0.1432, 0.7705, 0.5133], ["O", 0.8589, 0.0995, 0.5176], ["Hf", 0.7359, 0.8075, 0.8282], ["O", 0.4672, 0.601, 0.6165], ["Sr", 0.498, 0.4947, 0.9368], ["Hf", 0.3786, 0.0776, 0.6957], ["Sr", 0.6292, 0.2008, 0.5181], ["Sr", 0.5458, 0.952, 0.9325], ["Hf", 0.0022, 0.0603, 0.5603]]}, "definitions": "The barrier for holes is the channel's valence edge less the insulator's, and that for electrons is the insulator's conduction edge less the channel's. By our own rule, the glass's valence edge passes over one filled level for every 20 anions, which in oxides usually puts it 0.2 to 0.7 eV under the highest, and with nitrogen can put it further. Its conduction edge passes over up to as many empty levels that are spread over fewer than ten atoms.", "run_times": ["r²SCAN and HSE06 on the channel's crystal in our DFT code (8 atoms): 26 s on 16 vCPUs (Intel Xeon).", "melt, quench and vibrations of the glass with PET-MAD, 6 runs (101 atoms): 1,459 to 1,551 s each on 4 vCPUs (AMD EPYC).", "r²SCAN relaxation of the glass in our DFT code, 6 runs (101 atoms): 190 to 636 s each on 16 vCPUs (AMD EPYC, Intel Xeon).", "levels of the glass in our DFT code, once with HSE06 and twice with dielectric-dependent PBE0, 6 runs (101 atoms): 449 to 887 s each on 16 vCPUs (AMD EPYC, Intel Xeon).", "melt and quench of the insulator on the channel with PET-MAD, 10 runs (212 atoms): 566 to 1,265 s each on 16 vCPUs (AMD EPYC, Intel Xeon).", "r²SCAN relaxation of the stack in our DFT code, 10 runs (212 atoms): 195 to 474 s each on 16 vCPUs (AMD EPYC, Intel Xeon)."]}